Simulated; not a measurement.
{"formula": "Li2O", "space_group": "P4_2/mnm", "property": "electric field gradients and quadrupole couplings", "method": {"name": "r²SCAN", "program": "dft", "known_error": "In our tests on 74 crystals, 83 quadrupole couplings of various elements lay typically 10% from the measured ones, and within 25% four times in five, though small ones can be far off."}, "notes": ["The gradients are for atoms at rest. Vzz is the tensor's principal value of largest size. A coupling is the size of eQVzz/h, for the isotope's tabulated quadrupole moment Q (Stone, IAEA, INDC(NDS)-0833, 2021).", "The remaining notes are on the crystal's structure and ground state.", "The gap in r²SCAN is typically 20 to 30% too narrow, by our tests."], "values": {"sites": {"Li": {"Vzz_1e21_V_per_m2": 0.51, "asymmetry": 0.23, "Vzz_axis": "at right angles to c", "isotope": "7Li", "quadrupole_coupling_size_MHz": 0.494, "highest_NQR_line_MHz": 0.249}, "O": {"Vzz_1e21_V_per_m2": -2.5, "asymmetry": 0.3, "isotope": "17O", "quadrupole_coupling_size_MHz": 1.55, "highest_NQR_line_MHz": 0.457}}}, "structure": {"cell": {"a": 4.278, "c": 3.06}, "sites": [["Li", "4f", 0.3122, 0.3122, 0], ["O", "2a", 0, 0, 0]], "relaxed_in": "r²SCAN", "starting_structure": "a calculated one from the Open Quantum Materials Database"}, "ground_state": {"method": "r²SCAN", "program": "dft", "energy_above_hull_meV_per_atom": 73, "magnetic_order": "none"}, "notes_on_the_results": {"notes": ["The remaining notes are on the crystal's structure and ground state.", "The crystal lies 73 meV per atom above another structure of this formula, a measured one (COD 4121514) in space group Fm-3m."]}, "run_times": {"this_property": ["r²SCAN single point with electric field gradients (6 atoms, 648 k-points): 4 s on 4 vCPUs (AMD EPYC)."]}}